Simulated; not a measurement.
{"formula": "La4Ni3Pd", "space_group": "Pmm2", "property": "relaxed structure and formation energy", "method": {"name": "r²SCAN", "program": "dft", "known_error": "On alloys and other crystals with few anions or none in our tests, it missed measured formation enthalpies by 0.05 eV per atom and volumes by 1.5% on average. Its competing phases and elements may have used any of our builds. Put on one zero, their energies agreed within 0.13 meV per atom in nine of ten, but about one magnetic run in fifty ended in another state."}, "notes": ["A learned potential took the relaxation's first steps, and DFT finished it. No distortion of lower symmetry was looked for, except any that an order of spins or orbitals brings, so the crystal may be unstable against one.", "The hull is built from a list of measured and predicted phases of these elements, in the same method. Most of those were relaxed by a learned potential and then loosely by DFT, which in a few left the potential's cell as it was.", "In our tests the cohesive energies of 22 transition metals missed by 0.4 eV per atom on average, and a compound carries its elements' errors in proportion.", "The states at the Fermi level are averaged over about 0.1 eV.", "A label such as La1 counts that element's sites, in the structure's order.", "The formation energy is relative to double hcp La, ferromagnetic fcc Ni and fcc Pd (ferromagnetic in r²SCAN, unlike the real metal; the moments lower that metal by about 10 meV per Pd atom).", "Our list of phases has no other structure of this formula, so none was compared."], "structure": {"cell": {"a": 3.894, "b": 4.492, "c": 10.72}, "sites": [["La", "1a", 0, 0, 0], ["La", "1b", 0, 0.5, 0.279], ["La", "1c", 0.5, 0, 0.4968], ["La", "1d", 0.5, 0.5, 0.7585], ["Ni", "1a", 0, 0, 0.7033], ["Ni", "1b", 0, 0.5, 0.5586], ["Ni", "1c", 0.5, 0, 0.2202], ["Pd", "1d", 0.5, 0.5, 0.0544]], "relaxed_in": "r²SCAN", "before_relaxation": {"source": "a calculated one from the Alexandria database", "space_group": "Pmm2", "cell": {"a": 3.904, "b": 4.49, "c": 10.856}, "sites": [["La", "1a", 0, 0, 0], ["La", "1b", 0, 0.5, 0.2783], ["La", "1c", 0.5, 0, 0.4995], ["La", "1d", 0.5, 0.5, 0.7612], ["Ni", "1a", 0, 0, 0.7072], ["Ni", "1b", 0, 0.5, 0.5589], ["Ni", "1c", 0.5, 0, 0.2202], ["Pd", "1d", 0.5, 0.5, 0.0551]]}}, "values": {"formation_energy_eV_per_atom": -0.398, "energy_above_hull_meV_per_atom": 11, "cohesive_energy_eV_per_atom": 4.62, "band_gap_eV": 0.0, "states_at_fermi_level_per_eV_per_atom": 0.72, "unenhanced_sommerfeld_coefficient_mJ_per_K2_per_mol_of_atoms": 1.7, "density_g_per_cm3": 7.42, "volume_Å3_per_atom": 23.44, "magnetic_order": "none", "dimensions_of_bonding": 3, "is_polar": true, "nearest_neighbours_Å": {"Ni–Ni": 2.73, "Ni–Pd": 2.86, "La–Ni": 2.9, "La–Pd": 3.03}, "neighbours": {"La1": "4 Pd at 3.03 Å, 3 Ni (2 at 3.06 and 1 at 3.18 Å) and 8 La (2 at 3.74, 2 at 3.89 and 4 at 3.94 Å)", "La2": "5 Ni (1 at 3.00 and 4 at 3.04 Å), 2 Pd at 3.10 Å and 8 La (2 at 3.74, 4 at 3.78 and 2 at 3.89 Å)", "La3": "7 Ni (2 at 2.95, 1 at 2.97 and 4 at 3.05 Å) and 8 La (2 at 3.59, 4 at 3.78 and 2 at 3.89 Å)", "La4": "6 Ni (2 at 2.90 and 4 at 3.03 Å), 1 Pd at 3.17 Å and 8 La (2 at 3.59, 2 at 3.89 and 4 at 3.94 Å)", "Ni1 and Ni2": "2 Ni at 2.73 Å and 7 La at 2.90 to 3.18 Å", "Ni3": "2 Pd at 2.86 Å and 7 La (1 at 2.97, 4 at 3.04 and 2 at 3.06 Å)", "Pd": "2 Ni at 2.86 Å and 7 La (4 at 3.03, 2 at 3.10 and 1 at 3.17 Å)"}, "shortest_distances_of_other_pairs_Å": {"Pd–Pd": 3.89}, "lowest_mixture_of_other_formulas": [{"formula": "LaNi", "space_group": "Cmcm", "share_of_atoms": 0.75, "formation_energy_eV_per_atom": -0.264, "structure_is_from": "the Materials Project"}, {"formula": "LaPd", "space_group": "Cmcm", "share_of_atoms": 0.25, "formation_energy_eV_per_atom": -0.844, "structure_is_from": "the Materials Project"}], "energy_above_that_mixture_meV_per_atom": 11}, "notes_on_the_results": {"notes": ["The relaxed crystal is itself among the listed phases, one from Alexandria.", "No lower state came from starting with parallel or opposed spins."]}, "run_times": {"relaxation_and_ground_state": ["The learned potential PET-OMat, first guess at the structure, which DFT may not use (8 atoms): 8 s on 4 vCPUs (AMD EPYC).", "r²SCAN single point, 13 runs (8 atoms): from 22 s (60 k-points, spin-polarised) to 65 s (480 k-points) on 4 vCPUs (AMD EPYC), summing to 7.7 min.", "r²SCAN relaxation (8 atoms, 210 k-points, 5 steps): 14 s on 16 vCPUs (AMD EPYC).", "r²SCAN single point with band energies (8 atoms, 240 k-points, bands at 225 k-points): 19 s on 16 vCPUs (AMD EPYC).", "Together these used 40 vCPU-minutes."]}}